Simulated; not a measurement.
{"formula": "NiAsTe4", "space_group": "P2/m", "property": "Bader charges", "method": {"name": "r²SCAN+rVV10, with Bader's analysis of the density", "program": "our DFT code", "known_error": "In our tests on over 100 crystals, our DFT code's and VASP's mean charges of an element differed by 0.01 e in the median, and by about 0.3 e at most, in perchlorates, where our DFT code's match a calculation with all the electrons."}, "notes": ["A Bader charge is not an oxidation state: in a salt it's usually smaller, and in an alloy it also counts how the atoms share the space.", "Our own script averages the atoms' charges, and gives any maximum of the density on a bond between two like atoms of a non-metal or metalloid to those atoms.", "Electrons between the atoms, as in an electride, count as an atom's unless the density has a maximum there.", "The values leave out spin–orbit coupling."], "structure": {"cell": {"a": 6.521, "b": 3.838, "c": 6.615, "beta": 109.41}, "sites": [["Ni", "1a", 0, 0, 0], ["As", "1f", 0, 0.5, 0.5], ["Te", "2m", 0.2637, 0, 0.7797], ["Te", "2n", 0.2388, 0.5, 0.2178]], "relaxed_in": "r²SCAN+rVV10", "starting_structure": "a calculated one from the Alexandria database"}, "values": {"mean_charges_e": {"Ni": 0.13, "As": 0.09, "Te": -0.05}, "mean_basin_volumes_Å3": {"Ni": 12.4, "As": 19.3, "Te": 31.1}}, "ground_state": {"method": "r²SCAN+rVV10", "program": "our DFT code", "energy_above_hull_meV_per_atom": 100, "magnetic_order": "none"}, "run_times": {"this_property": ["Our DFT code, r²SCAN+rVV10 single point with Bader charges (6 atoms, 588 k-points): 11 s on 16 vCPUs (AMD EPYC)."]}}